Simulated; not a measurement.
{"formula": "Y3In3TiS8", "space_group": "R-3m", "property": "electric field gradients and quadrupole couplings", "method": {"name": "r²SCAN+rVV10", "program": "dft", "known_error": "These runs use's own PAW data, which differ from the ground state's."}, "notes": ["The gradients are for atoms at rest. Vzz is the tensor's principal value of largest size. A coupling is the size of eQVzz/h, for the isotope's tabulated quadrupole moment Q (Stone, IAEA, INDC(NDS)-0833, 2021). A site's number counts its element's sites in the structure's order.", "Spin–orbit coupling is left out, which can move the gradients at and beside In. In our tests it moved some heavy elements' by next to nothing, and Bi's in Bi₂Se₃ by over half."], "caution": "Some of these results are doubtful; see the notes after them.", "structure": {"cell": {"a": 7.699, "c": 22.014}, "sites": [["Y", "9d", 0.5, 0, 0.5], ["In", "9e", 0.5, 0, 0], ["Ti", "3b", 0, 0, 0.5], ["S", "6c", 0, 0, 0.2359], ["S", "18h", 0.1523, 0.8477, 0.5656]], "relaxed_in": "r²SCAN+rVV10", "starting_structure": "a calculated one from the Alexandria database"}, "values": {"sites": {"Y": {"Vzz_1e21_V_per_m2": 3.04, "asymmetry": 0.35}, "In": {"Vzz_1e21_V_per_m2": -3.58, "asymmetry": 0.15, "Vzz_axis": "at 38° to its shortest bond (to S)", "isotope": "115In", "quadrupole_coupling_size_MHz": 66.8, "highest_NQR_line_MHz": 11.1}, "Ti": {"Vzz_1e21_V_per_m2": -0.85, "asymmetry": 0.0, "isotope": "49Ti", "quadrupole_coupling_size_MHz": 5.09, "highest_NQR_line_MHz": 1.09}, "S1": {"Vzz_1e21_V_per_m2": 2.22, "asymmetry": 0.0, "isotope": "33S", "quadrupole_coupling_size_MHz": 3.72, "highest_NQR_line_MHz": 1.86}, "S2": {"Vzz_1e21_V_per_m2": -1.65, "asymmetry": 0.67, "isotope": "33S", "quadrupole_coupling_size_MHz": 2.77, "highest_NQR_line_MHz": 1.49}}}, "ground_state": {"method": "r²SCAN+rVV10", "program": "dft", "energy_above_hull_meV_per_atom": 99, "magnetic_order": "none"}, "notes_on_the_results": {"notes": ["By Löwdin's projections in the DFT code, In's p orbital along the axis of Vzz holds 0.37 electrons, and the two across it 0.31 each on average. These counts move charge from anions to cations, so they compare only between sites with like neighbours, and to about 0.03 electron. In our tests an imbalance of under 0.2 electron followed the gradient poorly.", "At Y, Ti, S1 and S2, a coarser mesh of k-points may change the gradient by up to a quarter, or by 0.04 × 10²¹ V/m² where it is small.", "The remaining notes are on the crystal's structure and ground state.", "The ground state's bands, in r²SCAN+rVV10, touch or overlap only slightly, and that functional can close a real gap."]}, "run_times": {"this_property": ["r²SCAN+rVV10 single point with electric field gradients (15 atoms, 675 k-points): 1.7 min on 4 vCPUs (Intel Xeon).", "r²SCAN+rVV10 single point with electric field gradients on a coarser k-mesh as a check (15 atoms, 245 k-points): 49 s on 4 vCPUs (Intel Xeon).", "r²SCAN+rVV10 single point (15 atoms, 245 k-points): 15 s on 16 vCPUs (AMD EPYC).", "Together these used 14 vCPU-minutes."]}}